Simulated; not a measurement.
{"formula": "YNb2Pd9", "space_group": "I4/mmm", "property": "optical response and colour of a metal", "method": {"name": "r²SCAN", "program": "dft", "known_error": "In our tests on 21 metals, its reflectance near 633 nm missed the measured one by 4 percentage points in the median, but by 19 to 28 in copper, TiN and AuAl₂, and in an earlier test by 38 in VN."}, "notes": ["The spectrum is that of independent particles, without local fields or spin–orbit coupling. The free electrons' damping isn't calculated, but taken as 0.1 eV. The transitions between bands are smeared by 0.1 eV, and their lifetimes, which would smooth peaks and dips, are left out.", "A reflectance is a flat surface's at normal incidence, and the colour is that of its mirror reflection in daylight. They and ε are means over polarisations. The film is free-standing and has that mean ε, and the sunlight is AM1.5G. The sphere is far smaller than the wavelength, and a value for a range is a mean over photon energy.", "The lowest plasmon is taken as the first energy at which ε₁ rises through zero with an ε₂ under 2, or under 5 if that zero is sharp. The strongest peak of energy loss can lie far higher. Over 8 eV ε₁ often grazes zero, so the plasmon can be many eV wide, and another zero could have counted. Its energy hasn't been tested against measurement."], "structure": {"cell": {"a": 3.97, "c": 24.346}, "sites": [["Y", "2a", 0, 0, 0], ["Nb", "4e", 0, 0, 0.3322], ["Pd", "2b", 0, 0, 0.5], ["Pd", "4d", 0, 0.5, 0.25], ["Pd", "4e", 0, 0, 0.1701], ["Pd", "8g", 0, 0.5, 0.0912]], "relaxed_in": "r²SCAN", "starting_structure": "a calculated one, made by putting other elements into a structure from the Materials Project or the Crystallography Open Database and relaxing it with the learned potential PET-OMat"}, "values": {"unscreened_plasma_energy_of_free_electrons_eV": 3.7, "least_unscreened_plasma_energy_over_polarisations_eV": 2.8, "polarisation_of_plasmon_and_onset": "across c", "lowest_plasmon_eV": 9.56, "interband_onset_eV": null, "reflectance_percent": {"450 nm": 57, "550 nm": 57, "633 nm": 54, "650 nm": 55}, "permittivity_at_633_nm": {"ε1": 13, "ε2": 27}, "interband_ε2": {"0.5 eV": 22, "0.75 eV": 28, "1 eV": 21, "1.25 eV": 22, "1.5 eV": 28, "2 eV": 28, "3 eV": 24, "5 eV": 8.4}, "colour_CIELAB": {"L*": 80, "a*": -1, "b*": -1, "C*": 1}, "sunlight_absorbed_by_an_opaque_piece_percent": 44, "daylight_through_a_10_nm_film_percent": 14, "width_of_hyperbolic_range_eV": 0.0, "absorption_of_a_small_sphere_in_water_um2_per_um3": {"400 to 700 nm": 8.6, "700 to 1350 nm": 3.5}, "mean_interband_ε2_from_800_to_2500_nm": 25}, "ground_state": {"method": "r²SCAN", "program": "dft", "energy_above_hull_meV_per_atom": 29, "magnetic_order": "none"}, "notes_on_the_results": {"notes": ["The free electrons' plasma energy is 3.70 eV (4.1 across c and 2.8 along c). The plasmon is given for light polarised across c, where the crystal conducts best. That polarisation's ε₁ first rises through zero at 0.63 eV, but with an ε₂ of 29 that is too damped to count as a plasmon. The lowest zero that is sharp, or has little loss, is the plasmon at 9.56 eV.", "Up to 8 eV, the mean ε₂ of the transitions between bands has local peaks of 29 at 0.8 eV, 30 at 2.2 eV and 29 at 3.2 eV. For light polarised across c, the ε₂ of the transitions between bands is already over 1 at 0.3 eV, the lowest energy that is looked at, so no onset is given. A clear window, in which it stays under 1 just above the plasmon, is looked for only where the plasmon lies under 5 eV.", "The absorption of a small sphere of it in water has no strong, clear peak between 0.5 and 5 eV, but rises to 60 μm² per μm³ by 5 eV. The sphere's plasmon needs ε₁ near −3.5 and a small ε₂.", "From 2.61 eV to 3.24 eV, ε₁ is negative for one polarisation and positive for another, and that is the widest of several such stretches. But to count as hyperbolic it has to be larger in size than ε₂ in both, and no such range is 0.05 eV wide. Within that stretch it comes nearest at 3.19 eV, where ε is −3.0 + 26i across c and 4.2 + 35i along c."]}, "run_times": {"this_property": ["r²SCAN single point with independent-particle optics (12 atoms, 324 k-points, 162-point k-mesh for the optics, 219 bands, k·p interpolation between the k-points): 4.4 min on 4 vCPUs (Intel Xeon)."]}}